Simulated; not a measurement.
{"formula": "Sc5Cl8", "space_group": "C2/m", "property": "altermagnetism and spin splitting", "method": {"name": "r²SCAN+rVV10", "program": "dft", "known_error": "Its classing of a given order agreed with a second analysis for all 137 antiferromagnets in our tests, so it is as sure as the calculated order and structure."}, "notes": ["These values belong to the calculated collinear order, which may well not be the real one, and another order would have others.", "The remaining notes are on the crystal's structure and ground state.", "Without a U, r²SCAN+rVV10 can turn an insulating oxide or halide with moments into a metal.", "r²SCAN+rVV10 can give a metal moments that are too large, or that the real one lacks, and can choose the wrong order."], "caution": "The crystal's structure or ground state is in some doubt; see the notes after the results.", "structure": {"cell": {"a": 18.295, "b": 3.551, "c": 13.207, "beta": 134.86}, "sites": [["Sc", "2a", 0, 0, 0], ["Sc", "4i", 0.1239, 0, 0.6312], ["Sc", "4i", 0.4862, 0, 0.6516], ["Cl", "4i", 0.0278, 0, 0.2198], ["Cl", "4i", 0.3029, 0, 0.4239], ["Cl", "4i", 0.3247, 0, 0.1817], ["Cl", "4i", 0.3638, 0, 0.8867]], "relaxed_in": "r²SCAN+rVV10", "starting_structure": "a calculated one from the Materials Project"}, "values": {"is_altermagnet": false, "largest_spin_moment_within_a_sphere_μB": 0.32}, "ground_state": {"method": "r²SCAN+rVV10", "program": "dft", "energy_above_hull_meV_per_atom": 4, "magnetic_order": "antiferromagnetic"}, "notes_on_the_results": {"notes": ["In the calculated order, spins are opposed in half of the Sc1–Sc1 pairs at 3.55 Å. An element's sites are numbered as they come in the structure. The real crystal's pattern can be another.", "It isn't an altermagnet, since a translation takes one spin's atoms to the other's, which makes the two spins' bands the same at every k-point. None of the orders that were searched is one.", "The remaining notes are on the crystal's structure and ground state.", "In its magnetic order, a distortion shifts atoms by up to 0.08 Å, which is averaged out in the structure that is given."]}}